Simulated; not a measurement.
{"formula": "Rb3Er3PuS8", "space_group": "R-3m", "property": "effective masses", "method": {"name": "r²SCAN+rVV10 without spin–orbit coupling or phonons, as the bare bands' conductivity masses, averaged over each edge's carriers at 300 K", "program": "Our DFT code and BoltzTraP2 26.3.1", "known_error": "We have no test on magnets or on bands as narrow as its electrons', whose masses depend strongly on the functional, and whose real carriers often hop as small polarons."}, "notes": ["A carrier's mass is the harmonic mean over directions.", "The distance to the next band is the least at one k-point, among the states within 0.1 eV of the edge.", "The masses are averaged over magnetic domains.", "A density-of-states mass is that of one band with both spins which would hold as many carriers.", "Real 4f levels, which are left out, can lie within the gap, and then take the place of a band edge.", "The moments are held in their order, which a real crystal may have lost at 300 K. Another order, even of nearly the same energy, can halve or double a heavy mass.", "Values are capped at 50 mₑ. A heavier mass is only rough, and the interpolation's noise can make it far too light.", "In reality an actinide's 5f bands are much changed by spin–orbit coupling and by correlation, which are left out, so the figures for any edge that is made of them are only a rough guide.", "Coordinates of k are in the reciprocal axes of the conventional cell.", "The remaining notes are on the crystal's structure and ground state.", "Er is calculated as trivalent, with its 4f electrons held in the core, so their moment and levels are left out. Its PAW file is pslibrary's, regenerated with an added f projector that was set by agreement with VASP.", "A partly filled 5f shell has several states in r²SCAN, and a calculation can end in one that is up to 0.1 eV per atom above the lowest, with another gap and another ranking of the magnetic orders.", "r²SCAN puts the filled 5f levels of plutonium too high and the empty ones too low, so the real gap may be much wider than r²SCAN's.", "r²SCAN+rVV10 can choose the wrong magnetic order, or give one to a crystal that really has none."], "caution": "Some of these results are doubtful; see the notes after them.", "values": {"electron_mass_mₑ": 9.3, "electron_masses_by_direction_mₑ": {"in the ab plane": 6.3, "along c": "over 50"}, "electron_density_of_states_mass_mₑ": 6.4, "effective_density_of_conduction_states_at_300_K_per_cm3": 4.1e+20, "conduction_bottom_at": "zone-boundary point k = (0, 0.5, 1)", "distance_to_the_next_conduction_band_of_its_spin_eV": 0.09, "distance_to_the_conduction_bottom_of_the_other_spin_eV": 1.15, "hole_mass_mₑ": 1.9, "hole_masses_by_direction_mₑ": {"in the ab plane": 1.3, "along c": 11}, "hole_density_of_states_mass_mₑ": 2.1, "effective_density_of_valence_states_at_300_K_per_cm3": 7.4e+19, "valence_top_at": "Γ", "distance_to_the_next_valence_band_of_its_spin_eV": 0.0, "distance_to_the_valence_top_of_the_other_spin_eV": 0.44}, "structure": {"cell": {"a": 7.945, "c": 23.112}, "sites": [["Rb", "9d", 0.5, 0, 0.5], ["Er", "9e", 0.5, 0, 0], ["Pu", "3a", 0, 0, 0], ["S", "6c", 0, 0, 0.2699], ["S", "18h", 0.1658, 0.8342, 0.0627]], "relaxed_in": "r²SCAN+rVV10", "starting_structure": "a calculated one from the Alexandria database"}, "ground_state": {"method": "r²SCAN+rVV10", "program": "our DFT code", "energy_above_hull_meV_per_atom": 15, "magnetic_order_without_4f_moments": "ferromagnetic", "kind_of_order_is_decided_in_this_method": false}, "notes_on_the_results": {"notes": ["Electrons, whose edge lies at the zone-boundary point k = (0, 0.5, 1): 6.32 mₑ in the ab plane and 230 along c, with a harmonic mean of 9.35. Their density-of-states mass, that of one band with both spins which would hold as many carriers as all their valleys do, is 6.41 mₑ. At the edge's own wavevector, the next band of its spin lies 0.16 eV higher. Among the states within 0.1 eV of the edge, that vertical distance falls to about 0.09 eV. The other spin's edge lies about 1.15 eV higher.", "The gap of these bands, 0.83 eV, is well under HSE06's, 1.96, so their edges may be other states than the real ones, or have other shapes.", "The remaining notes are on the crystal's structure and ground state.", "The ground state's moments on plutonium are the spins alone, without the orbital moments that spin–orbit coupling brings. The real moments on plutonium, and their order, may be quite different, or they may vanish.", "The magnetic order is undecided, since the lowest states are too close to rank with confidence.", "The gap depends on the order: in r²SCAN+rVV10 and on the same k-points, another state, with opposed spins and no net moment, has a gap that is 0.15 eV wider."]}, "run_times": {"this_property": ["Our DFT code, r²SCAN+rVV10 single point with band energies, 6 runs (15 atoms, 100 k-points, spin-polarised): from 2.1 min (bands at 37 k-points) to 4.0 min (bands at 320 k-points) on 16 vCPUs (Intel Xeon), summing to 19 min.", "BoltzTraP2, band interpolation and Boltzmann transport (15 atoms, 8 bands, 705 irreducible k-points): 24 s on 4 vCPUs (AMD EPYC).", "Together these used 5.1 vCPU-hours."]}}